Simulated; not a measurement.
{"formula": "HoPdSn", "space_group": "P-62m", "property": "orbital make-up of the electronic states", "method": {"name": "r²SCAN, with Löwdin's projections of the states", "program": "our DFT code", "known_error": "In our tests on 61 crystals, our DFT code and VASP agreed within 0.05 eV on a centre and 1 point on a share nine times in ten, but another choice of orbitals often changes a share by 10 to 60% of itself, and typically moves a centre by 0.1 eV, or by 0.3 for an early metal's d and 0.7 for a metal's p."}, "notes": ["Our DFT code projects the states on free atoms' orbitals, made orthogonal by Löwdin's method, and our own script averages over energy, so counts and shares are approximate.", "A shell's centre is the mean energy of the middle 80% of its filled states, over all its element's atoms, and its marks are the means around their 10% and 90% points. Its count includes its share of the bonds, so a formally empty shell has one too.", "Energies are from the Fermi level, and states are counted down to −12 eV, or −17 for Ho 5d, Sn 5s and Sn 5p. A shell may have gaps between its marks, so its centre is a mean and needn't be a level. Weight in a distant band can pull a mark far out, and the centre too.", "Densities of states are of both spins, and are converged to about 5%, except beside narrow peaks and in dips. Those at the Fermi level are averaged over about 0.1 eV, so beside a steep edge they take in its tail.", "The rest of the states lies in shells that aren't named, such as most elements' outer s, or in no orbital, as between the atoms. Most metals' empty p shells aren't projected on, so their neighbours' counts and shares take in part of that weight.", "The d shell of Ho is wide enough to take in part of the neighbours' states, so its weight in the filled states and at the Fermi level can be too high.", "These states are calculated without spin–orbit coupling, which would split Sn 5p.", "The remaining notes are on the crystal's structure and ground state.", "Ho is calculated as trivalent, with its 4f electrons held in the core, so their moment and levels are left out. Its PAW file is pslibrary's, regenerated with an added f projector that was set by agreement with VASP.", "The ground state's values with spin–orbit coupling are our DFT code's without it, plus the changes that VASP finds in r²SCAN, since our DFT code can't add it with our PAW files that hold 4f electrons in the core."], "structure": {"cell": {"a": 7.464, "c": 3.982}, "sites": [["Ho", "3f", 0.4071, 0, 0], ["Pd", "1a", 0, 0, 0], ["Pd", "2d", "1/3", "2/3", 0.5], ["Sn", "3g", 0.7418, 0, 0.5]], "relaxed_in": "r²SCAN", "starting_structure": "a calculated one from the Open Quantum Materials Database"}, "values": {"filled_shells": {"Ho 5d": {"electrons_per_atom": 2.1, "centre_eV": -2.5, "lower_mark_eV": -6.4, "upper_mark_eV": -0.4}, "Pd 4d": {"electrons_per_atom": 9.3, "centre_eV": -3.62, "lower_mark_eV": -4.6, "upper_mark_eV": -2.4}, "Sn 5s": {"electrons_per_atom": 1.3, "centre_eV": -7.83, "lower_mark_eV": -9.6, "upper_mark_eV": -3.0}, "Sn 5p": {"electrons_per_atom": 2.9, "centre_eV": -2.89, "lower_mark_eV": -5.5, "upper_mark_eV": -0.6}}, "states_at_the_fermi_level_per_eV_per_atom": 0.32, "mean_states_per_eV_per_atom_in_ranges_from_the_fermi_level": {"−1.5 to 0 eV": 0.5, "−0.3 to 0 eV": 0.4, "0 to 0.3 eV": 0.3, "0 to 1.5 eV": 0.44}, "shares_at_the_fermi_level_percent": {"Ho 5d": 40, "Sn 5p": 25, "Pd 4d": 13, "Sn 5s": 3, "the rest": 18}, "states_at_the_fermi_level_per_eV_per_atom_of_its_element": {"Ho 5d": 0.39, "Pd 4d": 0.13, "Sn 5s": 0.033, "Sn 5p": 0.24}}, "ground_state": {"method": "r²SCAN", "program": "our DFT code", "energy_above_hull_meV_per_atom": 0, "magnetic_order_without_4f_moments": "none"}, "notes_on_the_results": {"notes": ["Within 1.5 eV of the Fermi level the density of states, per eV and atom and averaged over about 0.1 eV, is highest (0.69) at +1.15 eV. Within 1.5 eV of the Fermi level it is lowest (0.28) at +0.60 eV."]}, "run_times": {"this_property": ["Our DFT code, r²SCAN single point with density of states (9 atoms, 324 k-points, 1,700-point k-mesh for the density of states): 25 s on 16 vCPUs (AMD EPYC)."]}}